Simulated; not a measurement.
{"formula": "LuAlO3", "space_group": "Imma", "property": "band gap under pressure", "method": {"name": "r²SCAN, from cells of slightly less and more volume with the shape and atoms relaxed, at 0 K", "program": "dft", "known_error": "In our tests of r²SCAN on nine mostly stiff crystals without moments, the gap's dE/d ln V was on average 1.0 eV from the measured one and its dE/dP 7 meV per GPa, though a soft crystal's error per GPa can be many times that."}, "notes": ["The remaining notes are on the crystal's structure and ground state.", "The gap in r²SCAN is typically 20 to 30% too narrow, by our tests."], "caution": "Some of these results are doubtful; see the notes after them.", "values": {"gap_slope_with_pressure_meV_per_GPa": null, "gap_slope_with_log_volume_eV": null, "least_direct_gap_slope_with_log_volume_eV": null, "hydrostatic_bulk_modulus_GPa": 207}, "structure": {"cell": {"a": 5.167, "b": 7.413, "c": 5.179}, "sites": [["Lu", "4e", 0, 0.25, 0.48], ["Al", "4a", 0, 0, 0], ["O", "4e", 0, 0.25, 0.8997], ["O", "8g", 0.25, 0.0557, 0.25]], "relaxed_in": "r²SCAN", "starting_structure": "a guess, made by putting other elements into another crystal's structure, and relaxing or resizing it with learned potentials"}, "ground_state": {"method": "r²SCAN", "program": "dft", "energy_above_hull_meV_per_atom": 57, "band_gap_eV": 5.21, "magnetic_order": "none"}, "notes_on_the_results": {"notes": ["With 2% less and more volume (steps of 0.02 in ln V), and the shape and atoms relaxed, the pressure changes by +4.32 and −3.96 GPa, which is a bulk modulus of 207 GPa. Each 1% of volume changes a by 0.34%, b by 0.46% and c by 0.20%.", "The r²SCAN gap changes by +34 meV when squeezed and by −43 meV when stretched. Those make no single slope. The squeezed side alone gives a dE/d ln V of −1.72 eV and the stretched side −2.15, and neither counts as a result.", "The least direct gap changes by +34 meV when squeezed and by −43 meV when stretched. Those make no single slope. The squeezed side alone gives a dE/d ln V of −1.72 eV and the stretched side −2.15, and neither counts as a result.", "The remaining notes are on the crystal's structure and ground state.", "Another structure of this formula, one from the Materials Project in space group Pnma, lies 50 meV per atom below the crystal."]}, "run_times": {"this_property": ["r²SCAN relaxation in a fixed cell, 6 runs (10 atoms, 7×7×7 k-mesh): from 6 s (1 step) to 11 s (4 steps) on 16 vCPUs (AMD EPYC), summing to 51 s.", "r²SCAN single point with band energies, 3 runs (10 atoms, bands at 63 k-points): from 7 s (5×5×5 k-mesh) to 8 s (108 k-points) on 4 vCPUs (AMD EPYC), summing to 22 s.", "Together these used 15 vCPU-minutes."]}}